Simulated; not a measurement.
{"fragment": "CH2CH(CH)O", "formula": "C3H4O", "face": "Pt(111)", "about": "Part of a network of reactions for the thermal atomic layer deposition of Pt on itself. The slab was cut from the crystal at rev-vdW-DF2's lattice (a = 3.954 Å), and is 6.8 Å thick, with its lowest 50% of atoms held. In rev-vdW-DF2's tests of this slab with Cl, CO and an adatom, a finer k-mesh than the energies' moved an energy of adsorption by up to 0.02 eV (1.5%), a wider cell (where the site was the same) by 0.03 eV (1.7%), and more held layers by 0.04 eV (2.7%), where the percentages are of those energies' mean size.", "method": "Plane-wave PAW DFT. rev-vdW-DF2 made the structures and vibrations, from starts that learned potentials proposed, and r²SCAN+rVV10, optB88-vdW and RPBE are single points on those structures. optB88-vdW is close kin to rev-vdW-DF2, so their agreement shows little, and RPBE has no dispersion, so it binds large fragments too weakly. A star marks what is adsorbed. Each fragment is alone in its cell on a clean face, where a film that grows is crowded and rough. Energies are electronic, with no zero-point energy unless they say so. The slab is Pt76, with its lowest 38 atoms held, in a cell of 1.29 nm² by 22.5 Å, with a dipole correction. Its k-mesh is 2×2 shifted for structures and 3×3 shifted for energies, which are extrapolated from a Gaussian smearing of 0.2 eV. Each energy had a search for lower electronic states. rev-vdW-DF2's also tested for a magnet, and the other methods have spin only where it found one. Free molecules and solids were relaxed in rev-vdW-DF2 too, in cells and meshes of their own, and each method has one cutoff for them and the slab. Atoms count as bonded within 1.22 times the sum of their covalent radii plus 0.1 Å, and hollows of different stacking aren't told apart. Wavenumbers are with the slab held still, so by the reduced mass the stretch of a bond to one of its atoms is too low, by up to about half where that atom is much the lighter.", "search": "The learned potential PET-MAD relaxed 112 starts, which were made by docking it at random sites. It then tried 64 changes to the lowest. Another learned potential relaxed 144 more starts. DFT relaxed 5 of the proposed structures.", "known_errors": ["Against 9 binding energies of H, O and small molecules on Ru, Rh and Ir, derived from measurements, the mean absolute error was 0.33 eV (29% of the mean size) in rev-vdW-DF2, 0.49 (43%) in r²SCAN+rVV10, 0.33 (29%) in optB88-vdW and 0.29 (25%) in RPBE. In rev-vdW-DF2, all of them were too strong. RPBE's error is mostly that of NH₃ and two alkanes, which it binds too weakly or not at all. In rev-vdW-DF2, 7 differences between them of over 0.2 eV (0.61 on average) were 25% off, and 100% had the right sign. So rev-vdW-DF2 missed our pass mark (0.2 eV and 25%, with differences under 50% off and 85% right in sign). Trends between faces are barely tested. No measured case had a halogen, a precursor or a large ligand, or was on Mo or a compound.", "A random 75 early fragments were searched again, about three times as hard and from another seed. In rev-vdW-DF2 that found a state over 0.1 eV lower (3% of a mean formation energy) in 6 of them, by at most 0.8 eV. The larger ones among them had had about 50 to 65 starts on PET-MAD, where later ones have 112."], "first_starts_that_became_something_else_on_PET-MAD": {"CH2CHCHO*": 10, "CH2C(CH2)O*": 6, "CH2C(CH)O* + H*": 5, "cyclo[CH(O)CH2CH]*": 5, "others": 9}, "formation_energy_eV": {"reaction": "3 CH4(g) + H2O(g) → CH2CH(CH)O* + 5 H2(g)", "rev-vdW-DF2": 4.01, "r²SCAN+rVV10": 4.14, "optB88-vdW": 4.0, "RPBE": 5.58, "range": "1.58 eV, 36% of their mean size (0.14 eV without RPBE)", "signs": "agree"}, "in_rev-vdW-DF2": {"bonded": "C to 2 Pt; C to 1 Pt; O to 1 Pt", "bonds_to_the_slab_Å": {"C1–Pt(s)": [2.02, 2.11], "C5–Pt(s)": [2.1], "O8–Pt(s)": [1.99]}, "own_bonds_Å": {"C1–H2": 1.1, "C1–C3": 1.54, "C3–H4": 1.11, "C3–C5": 1.55, "C5–H6": 1.1, "C5–H7": 1.1, "C3–O8": 1.4}, "bader_charge_e": -0.38, "bader_charges_e": {"C1": -0.16, "H2": 0.06, "C3": 0.55, "H4": 0.03, "C5": -0.07, "H6": 0.04, "H7": 0.03, "O8": -0.87}, "work_function_eV": {"clean": 5.95, "with_it": 5.51}, "d_band_centre_of_the_bonded_atoms_when_clean_eV": -2.18, "largest_move_of_a_slab_atom_Å": 0.27, "wavenumbers_cm-1": "148 161 237 401 429 457 516 535 685 726 761 822 913 977 1054 1090 1151 1200 1240 1369 2815 2938 2955 3009", "poses_and_their_eV_above_it_on_the_structures_mesh": [["C to 2 Pt; C to 1 Pt; O to 1 Pt", 0.0], ["C to 2 Pt; C to 1 Pt; O to 1 Pt", 0.17], ["C to 2 Pt; C to 1 Pt; O to 2 Pt", 0.18], ["C to 2 Pt; C to 1 Pt; O to 1 Pt", 0.21]], "structure_Å": "C1 0.00 0.00 1.65; H2 0.59 -0.64 2.33; C3 -1.09 0.84 2.36; H4 -0.87 0.83 3.46; C5 -2.52 0.29 2.18; H6 -3.22 0.98 2.69; H7 -2.63 -0.73 2.57; O8 -1.02 2.18 1.97; Pt(s) 1.35 0.82 0.25; Pt(s) -0.73 -0.95 0.03; Pt(s) -3.24 0.30 0.20; Pt(s) -1.11 2.19 -0.02"}, "doubts": ["Some of these results are doubtful; see the notes after them."], "notes_on_the_results": {"doubts": ["In DFT 1 of its 5 starts didn't stay whole, and the lowest of those became cyclo[CH(CH2)CHO]*, so this minimum may be a high and short-lived one, whose energy is no guide to how strongly the face binds it."]}, "run_times": ["a search for a fragment's poses with the learned potential PET-MAD (84 atoms): 680 s on 16 vCPUs (Intel Xeon).", "relaxations with a learned potential, and not DFT (84 atoms): 23 s on one shared H100.", "rev-vdW-DF2 relaxation of a slab, 6 runs (76 to 84 atoms): 85 to 314 s each on 16 vCPUs (AMD EPYC, Intel Xeon).", "rev-vdW-DF2 single point on a slab, with a search for lower electronic states, 3 runs (76 to 84 atoms): 46 to 600 s each on 16 vCPUs (AMD EPYC, Intel Xeon).", "r²SCAN+rVV10 single point on a slab, with a search for lower electronic states, 2 runs (76 to 84 atoms): 200 to 208 s each on 16 vCPUs (AMD EPYC).", "optB88-vdW single point on a slab, with a search for lower electronic states, 2 runs (76 to 84 atoms): 71 to 144 s each on 16 vCPUs (AMD EPYC, Intel Xeon).", "RPBE single point on a slab, with a search for lower electronic states, 2 runs (76 to 84 atoms): 60 to 78 s each on 16 vCPUs (AMD EPYC).", "rev-vdW-DF2 force constants of an adsorbate by finite differences in the DFT code, 2 runs (84 atoms): 561 to 603 s each on 16 vCPUs (AMD EPYC, Intel Xeon)."]}